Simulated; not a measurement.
{"formula": "Ti2Co3Ge", "space_group": "P6_3/mmc", "property": "electric field gradients and quadrupole couplings", "method": {"name": "r²SCAN", "program": "dft", "known_error": "In our tests on 74 crystals, none a known magnet or with a U, 83 quadrupole couplings lay typically 10% from the measured ones, but small ones can be far off, and in four salts with nearly degenerate d orbitals Fe's Mössbauer splittings were mostly 1.6 to 3 times too large."}, "notes": ["The gradients are for atoms at rest. Vzz is the tensor's principal value of largest size. A coupling is the size of eQVzz/h, for the isotope's tabulated quadrupole moment Q (Stone, IAEA, INDC(NDS)-0833, 2021).", "The gradients are those of the magnetic state, whose order, uneven filling of the orbitals or slight distortion can give a site a gradient or an asymmetry that the structure's symmetry forbids. Where it makes a site's atoms differ, the largest is given. An NQR line leaves out the hyperfine field of that order, which would split it.", "The remaining notes are on the crystal's structure and ground state.", "r²SCAN puts the magnetic metals Cr, Fe and Co too low in energy beside many of their compounds, so one that has been made can seem unstable, most of all where that element is among its competing phases."], "caution": "Some of these results are doubtful; see the notes after them.", "structure": {"cell": {"a": 4.819, "c": 7.459}, "sites": [["Ti", "4f", "1/3", "2/3", 0.062], ["Co", "6h", 0.827, 0.654, 0.25], ["Ge", "2a", 0, 0, 0]], "relaxed_in": "r²SCAN", "starting_structure": "a calculated one from the Alexandria database"}, "values": {"sites": {"Ti": {"Vzz_1e21_V_per_m2": -0.48, "asymmetry": 0.0, "isotope": "49Ti", "quadrupole_coupling_size_MHz": 2.86, "highest_NQR_line_MHz": 0.612}, "Co": {"Vzz_1e21_V_per_m2": 2.94, "asymmetry": 0.37, "Vzz_axis": "at right angles to c", "isotope": "59Co", "quadrupole_coupling_size_MHz": 29.8, "highest_NQR_line_MHz": 6.3}, "Ge": {"Vzz_1e21_V_per_m2": -5.75, "asymmetry": 0.0, "isotope": "73Ge", "quadrupole_coupling_size_MHz": 27.3, "highest_NQR_line_MHz": 4.54}}}, "ground_state": {"method": "r²SCAN", "program": "dft", "energy_above_hull_meV_per_atom": 123, "magnetic_order": "ferrimagnetic", "kind_of_order_is_decided_in_this_method": false}, "notes_on_the_results": {"notes": ["By Löwdin's projections, Co's d orbitals hold 7.92 electrons, and dxy + dx²−y² − (dxz + dyz)/2 − dz² is +0.06, with z along the axis of Vzz. These counts move charge from anions to cations, so they compare only between sites with like neighbours, and to about 0.03 electron. A positive imbalance makes Vzz more positive, but uneven p orbitals, which aren't counted, often outweigh it.", "At Ti and Ge, a coarser mesh of k-points may change the gradient by up to a quarter, or by 0.04 × 10²¹ V/m² where it is small.", "The remaining notes are on the crystal's structure and ground state.", "The magnetic order is undecided, since the lowest states are too close to rank with confidence. DFT often gives a metal weak moments that the real one lacks, so this one's may not be real."]}, "run_times": {"this_property": ["r²SCAN single point with electric field gradients, 2 runs (12 atoms, spin-polarised): 27 s (700 k-points) and 54 s (1,521 k-points) on 16 vCPUs (AMD EPYC).", "r²SCAN single point (12 atoms, 700 k-points, spin-polarised): 33 s on 16 vCPUs (AMD EPYC).", "Together these used 30 vCPU-minutes."]}}